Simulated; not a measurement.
{"material": "amorphous Ti₅₀Al₂₀Te₃₀ oxide", "family": "optical oxide films and glasses", "design": {"base": "Ti", "second": "Al", "second_percent": 20, "third": "Te", "third_percent": 30, "fourth": null, "fourth_percent": 0}, "nominal_atomic_percent": {"Al": 6.9, "O": 65.52, "Te": 10.34, "Ti": 17.24}, "method": "One cell of this glass, which learned potentials quenched from the melt and DFT then relaxed. One cell's values scatter about the glass's. Springs kept the hot anions from pairing. So fast a quench leaves more disorder than a real glass has, and the composition may really crystallise or unmix. VASP then calculated the cells in r²SCAN+rVV10 at one k-point, without spin. A learned potential proposes how the ions follow a strain or a field, and directions in which it slides are pinned. That can leave one cell's modulus a fifth too high. The moduli are Voigt's averages, an upper bound. Neighbours are counted within 1.32 times the cation's usual distance to its three nearest anions, and their means are over the cations. The mean bond length averages each kind of bond's median. The formation energy is from the elements' crystals and molecules, with no correction. The electrons' responses are plain r²SCAN's. The spectrum is of independent electrons on a finer mesh, with the empty bands raised by HSE06's shift. Tauc's line is fitted where α is 30,000 to 200,000 per cm, and no gap is given where it ends well below the cells' lowest transitions. The index is at 633 nm, from ε∞ in a finite field, with that spectrum's dispersion.", "check_against_measurements": {"summary": "Against measurements on dense films and bulk glasses of oxides and oxynitrides, this method's mean error, and its root-mean-square error in a change, were: density 1% low and 5% (45 cases); Young's modulus 18% low and 21% (29 cases); index 1% high and 3% (34 cases); dielectric constant κ 3% low and 37% (76 cases); Tauc gap 13% low and 23% (31 cases, and 1 with no value). Over amorphous materials of all sorts, they were 1% high and 2% for 50 bond lengths, and 1% high and 13% for 53 coordination numbers. No formation energy or thermal conductivity was compared.", "properties": {"density": {"bar": "met", "least_change_taken_as_resolved": "12%"}, "Young's modulus": {"bar": "missed, with an error in a change of 21% (23% among films), against a bar of 11% and 64% for predicting no change", "least_change_taken_as_resolved": "26%"}, "refractive index": {"bar": "missed, with an error in a change of 4.1% among films, against a bar of 3.5% and 19% for predicting no change", "least_change_taken_as_resolved": "7%"}, "dielectric constant κ": {"bar": "missed, with an error in a change of 37% (45% among films), against a bar of 15% and 90% for predicting no change", "least_change_taken_as_resolved": "57%"}, "Tauc gap": {"bar": "missed, with an error in a change of 23%, against a bar of 9% and 39% for predicting no change", "least_change_taken_as_resolved": "26%"}, "mean bond length": {"bar": "missed, with an error in a change of 2.7% among films, against a bar of 2% and 22% for predicting no change", "least_change_taken_as_resolved": "4%"}, "mean coordination number": {"bar": "missed, with an error in a change of 13% (15% among films), against a bar of 10% and 69% for predicting no change", "least_change_taken_as_resolved": "17%"}}}, "atoms_in_the_cell": {"Al": 8, "O": 66, "Te": 10, "Ti": 17}, "density_g_per_cm3": 4.364, "youngs_modulus_gpa": 96.706, "mean_coordination": 4.857, "mean_bond_length_angstrom": 1.903, "formation_energy_ev_per_atom": -2.621, "static_dielectric_constant": 25.959, "refractive_index": 2.189, "tauc_gap_ev": 3.871, "bulk_modulus_gpa": 73.605, "shear_modulus_gpa": 37.746, "electronic_dielectric_constant": 4.537, "hse06_gap_between_levels_at_gamma_ev": 3.868, "failures": [], "structure_from_the_learned_potential": {"cubic_cell_side_angstrom": 10.869, "positions_angstrom": {"Al": [[2.694, 10.263, 1.939], [2.727, 6.146, 9.451], [9.444, 3.331, 0.109], [4.38, 0.897, 0.207], [3.616, 7.547, 2.25], [1.111, 1.218, 7.819], [5.499, 3.361, 5.589], [1.26, 4.322, 8.176]], "O": [[5.382, 2.854, 2.392], [2.606, 4.302, 9.459], [4.599, 2.278, 10.07], [10.392, 8.349, 5.265], [9.052, 5.421, 4.493], [0.193, 8.561, 7.714], [1.016, 8.838, 10.399], [3.676, 0.635, 5.683], [3.65, 0.97, 1.82], [8.75, 10.355, 0.215], [2.882, 1.583, 8.224], [5.248, 3.069, 7.366], [10.155, 1.641, 0.23], [5.925, 0.036, 0.281], [4.553, 7.467, 3.82], [5.63, 9.716, 5.193], [0.327, 3.835, 0.47], [4.612, 7.151, 0.847], [6.155, 1.781, 5.046], [4.541, 9.65, 7.742], [2.214, 10.146, 3.719], [6.816, 8.558, 1.639], [4.009, 7.233, 6.535], [1.237, 2.07, 6.186], [7.75, 2.431, 0.572], [10.539, 8.991, 2.246], [2.836, 5.988, 2.705], [2.629, 3.54, 1.772], [4.429, 9.319, 2.2], [8.983, 3.413, 9.228], [10.127, 0.96, 7.312], [1.893, 7.646, 4.784], [6.888, 10.763, 3.12], [10.661, 4.394, 7.122], [1.13, 0.282, 1.345], [4.597, 5.941, 9.049], [0.583, 2.738, 8.785], [0.188, 6.182, 2.093], [0.073, 10.581, 4.747], [9.394, 0.781, 2.737], [2.619, 4.083, 6.975], [1.236, 6.119, 8.367], [6.157, 4.978, 5.376], [5.813, 8.26, 9.788], [2.098, 1.957, 3.913], [6.643, 7.612, 7.408], [9.909, 7.244, 10.83], [6.823, 5.39, 2.705], [7.256, 1.286, 8.967], [0.942, 0.382, 9.465], [3.183, 7.87, 9.176], [0.899, 4.498, 4.508], [8.62, 9.56, 7.037], [7.871, 3.123, 7.003], [7.506, 6.455, 10.444], [7.194, 7.789, 4.179], [3.399, 10.246, 10.761], [3.946, 3.448, 4.651], [1.922, 6.339, 0.206], [7.889, 2.871, 3.295], [1.412, 10.561, 6.825], [5.839, 4.559, 0.371], [9.667, 2.746, 5.272], [9.146, 6.705, 7.428], [8.727, 4.637, 1.094], [2.098, 8.471, 1.964]], "Te": [[2.257, 9.632, 9.215], [5.269, 0.127, 6.51], [8.211, 8.188, 8.28], [8.597, 6.565, 1.139], [1.143, 1.979, 10.737], [7.072, 3.193, 8.707], [3.367, 6.448, 4.905], [7.885, 1.156, 4.172], [10.0, 3.916, 3.844], [0.106, 6.889, 6.783]], "Ti": [[5.636, 6.186, 10.528], [0.637, 7.715, 0.889], [7.566, 0.757, 10.727], [10.435, 10.024, 6.504], [2.138, 3.406, 5.341], [1.597, 5.134, 1.564], [0.691, 8.908, 3.886], [6.754, 3.741, 1.774], [5.509, 8.982, 0.577], [3.775, 3.022, 8.601], [9.747, 2.852, 7.235], [3.59, 2.564, 2.854], [6.095, 9.086, 3.496], [10.136, 10.758, 1.46], [7.241, 5.968, 4.351], [4.848, 7.844, 8.044], [1.899, 0.489, 5.106]]}}, "structure_relaxed_by_dft": {"cubic_cell_side_angstrom": 10.855, "positions_angstrom": {"Al": [[2.691, 10.252, 1.908], [2.725, 6.128, 9.438], [9.446, 3.358, 0.127], [4.381, 0.903, 0.186], [3.628, 7.541, 2.252], [1.1, 1.216, 7.791], [5.512, 3.372, 5.599], [1.25, 4.309, 8.164]], "O": [[5.408, 2.803, 2.395], [2.594, 4.292, 9.441], [4.605, 2.284, 10.039], [10.334, 8.355, 5.252], [9.055, 5.397, 4.494], [0.168, 8.546, 7.698], [1.008, 8.824, 10.359], [3.658, 0.562, 5.644], [3.638, 0.966, 1.789], [8.74, 10.327, 0.163], [2.881, 1.558, 8.189], [5.241, 3.072, 7.36], [10.133, 1.654, 0.22], [5.927, 0.047, 0.271], [4.542, 7.479, 3.838], [5.657, 9.693, 5.228], [0.342, 3.847, 0.517], [4.612, 7.14, 0.85], [6.176, 1.805, 5.05], [4.541, 9.619, 7.742], [2.152, 10.152, 3.657], [6.823, 8.555, 1.644], [3.976, 7.204, 6.524], [1.243, 2.062, 6.159], [7.738, 2.455, 0.565], [10.534, 8.974, 2.226], [2.854, 5.994, 2.743], [2.695, 3.561, 1.782], [4.437, 9.315, 2.204], [8.97, 3.452, 9.23], [10.103, 0.974, 7.298], [1.895, 7.68, 4.763], [6.831, 10.782, 3.12], [10.651, 4.413, 7.096], [1.124, 0.295, 1.289], [4.591, 5.93, 9.032], [0.566, 2.731, 8.748], [0.245, 6.197, 2.119], [0.05, 10.585, 4.739], [9.341, 0.728, 2.686], [2.617, 4.063, 6.972], [1.215, 6.113, 8.367], [6.149, 4.994, 5.395], [5.794, 8.249, 9.78], [2.104, 1.966, 3.895], [6.645, 7.555, 7.421], [9.905, 7.204, 10.843], [6.809, 5.385, 2.742], [7.25, 1.328, 8.958], [0.926, 0.383, 9.441], [3.175, 7.853, 9.161], [0.909, 4.484, 4.482], [8.57, 9.546, 7.05], [7.863, 3.157, 7.006], [7.492, 6.456, 10.485], [7.193, 7.791, 4.177], [3.391, 10.232, 10.723], [3.97, 3.43, 4.651], [1.943, 6.312, 0.211], [7.904, 2.853, 3.29], [1.374, 10.542, 6.799], [5.822, 4.554, 0.398], [9.664, 2.738, 5.274], [9.136, 6.684, 7.447], [8.721, 4.655, 1.13], [2.131, 8.465, 1.895]], "Te": [[2.259, 9.599, 9.188], [5.228, 0.104, 6.524], [8.197, 8.173, 8.284], [8.583, 6.58, 1.172], [1.136, 1.906, 10.723], [7.07, 3.228, 8.706], [3.325, 6.438, 4.861], [7.851, 1.152, 4.179], [9.995, 3.892, 3.848], [0.095, 6.858, 6.801]], "Ti": [[5.63, 6.173, 10.525], [0.664, 7.693, 0.882], [7.565, 0.78, 10.709], [10.393, 9.999, 6.487], [2.16, 3.401, 5.325], [1.592, 5.095, 1.554], [0.656, 8.89, 3.891], [6.762, 3.743, 1.791], [5.515, 8.981, 0.576], [3.761, 3.014, 8.579], [9.734, 2.857, 7.24], [3.623, 2.545, 2.855], [6.086, 9.079, 3.51], [10.1, 10.708, 1.421], [7.248, 5.969, 4.377], [4.835, 7.791, 8.004], [1.868, 0.49, 5.073]]}}, "run_times": ["melt and quench on the learned potential PET-MAD-S 1.6, 6 runs (96 to 101 atoms): 4,195 to 7,969 s each on 4 vCPUs (AMD EPYC, Intel Xeon).", "r²SCAN+rVV10 relaxation in VASP, 6 runs (96 to 101 atoms): 754 to 5,661 s each on 16 vCPUs (AMD EPYC, Intel Xeon).", "r²SCAN response to a field in VASP, 4 runs (96 to 101 atoms): 793 to 1,980 s each on 16 vCPUs (AMD EPYC, Intel Xeon).", "r²SCAN+rVV10 force constants in VASP, 4 runs (96 to 101 atoms): 547 to 1,078 s each on 16 vCPUs (AMD EPYC, Intel Xeon).", "r²SCAN+rVV10 elastic constants in VASP, 6 runs (96 to 101 atoms): 702 to 1,360 s each on 16 vCPUs (AMD EPYC, Intel Xeon).", "HSE06 levels in VASP, 4 runs (96 to 101 atoms): 218 to 634 s each on 16 vCPUs (AMD EPYC, Intel Xeon).", "r²SCAN optical spectrum in VASP, 4 runs (96 to 101 atoms): 482 to 919 s each on 16 vCPUs (AMD EPYC, Intel Xeon)."]}